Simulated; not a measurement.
{"formula": "Ba2CoBr6", "space_group": "P2_1/c", "property": "altermagnetism and spin splitting", "method": {"name": "r²SCAN+U+rVV10 (U = 2.3 eV on Co)", "program": "dft", "known_error": "Its classing of a given order agreed with a second analysis for all 137 antiferromagnets in our tests, and r²SCAN overstated the largest splitting by 40% in the one metal that we set against photoemission (Yang et al., arXiv:2405.12575)."}, "notes": ["These values belong to the calculated collinear order, which may well not be the real one, and another order would have others.", "The remaining notes are on the crystal's structure and ground state.", "In our tests on five chlorides and bromides, the gap in r²SCAN with a U was up to 1.5 eV too narrow.", "r²SCAN+U+rVV10 can choose the wrong magnetic order, or give one to a crystal that really has none."], "caution": "Some of these results are doubtful; see the notes after them.", "values": {"is_altermagnet": true, "largest_spin_moment_within_a_sphere_μB": 2.67, "wave_type": "d", "mean_splitting_in_the_top_1_eV_of_filled_states_eV": 0.017, "mean_splitting_in_the_bottom_1_eV_of_empty_states_eV": 0.003, "largest_splitting_in_those_filled_states_eV": 0.113, "is_clearly_below_other_sorts_of_order": false, "best_other_order_less_best_altermagnet_meV_per_magnetic_atom": 0.5}, "structure": {"cell": {"a": 6.874, "b": 8.14, "c": 12.057, "beta": 123.54}, "sites": [["Ba", "4e", 0.287, 0.1025, 0.7431], ["Co", "2a", 0, 0, 0], ["Br", "4e", 0.1665, 0.0136, 0.25], ["Br", "4e", 0.2098, 0.7074, 0.045], ["Br", "4e", 0.3601, 0.1678, 0.0426]], "relaxed_in": "r²SCAN+U+rVV10 (U = 2.3 eV on Co)", "starting_structure": "a calculated one from the Alexandria database"}, "ground_state": {"method": "r²SCAN+U+rVV10", "program": "dft", "energy_above_hull_meV_per_atom": 10, "magnetic_order": "antiferromagnetic"}, "notes_on_the_results": {"notes": ["In the calculated order, spins are parallel out to 6.87 Å, and opposed in all of the Co–Co pairs at 7.27 Å and in all at 7.37 Å. The real crystal's pattern can be another.", "It is an altermagnet, of d-wave type. No translation or inversion takes one spin's atoms to the other's, but a twofold screw rotation does. So the two spins' bands are split, with a sign that changes across two surfaces through Γ. Of the orders that were searched, the best that isn't an altermagnet lies within 0.5 meV per Co of it, which is too close to rank. That compares the best order of each sort on the structure and k-points of the search's rougher runs, and so leaves out what each gains by relaxing. An order that alternates from cell to cell is no altermagnet. For each of the 7 distinct ways to double the cell, the one that is most like this order was also run, with no atom moved from this order's own relaxed structure. The lowest of those, which alternates across the (100) planes, lies within 0.5 meV per Co of it, which is too close to rank. The energy that is given for the best other order counts the lowest of the doubled cells too.", "The splittings leave out spin–orbit coupling, and are between each band and the same band of the other spin at its k-point. A mean splitting is over a mesh of 251 k-points that is skewed to keep off the planes where symmetry allows no splitting. The largest splitting found in the top 1 eV of the filled states is 0.11 eV, between −0.83 and −0.72 eV from the valence top, at a point near k = (0, 0.25, 0.33). Bands are paired in order of energy, which understates a splitting where they cross. Here k is in the reciprocal axes of the conventional cell."]}, "run_times": {"this_property": ["r²SCAN+U+rVV10 single point with band energies (18 atoms, 72 k-points, bands at 125 k-points, spin-polarised): 55 s on 16 vCPUs (Intel Xeon).", "r²SCAN+U+rVV10 single point, 8 runs (spin-polarised): from 24 s (18 atoms, 48 k-points) to 52 s (36 atoms, 24 k-points) on 16 vCPUs (Intel Xeon), summing to 5.8 min.", "Together these used 1.8 vCPU-hours."]}}